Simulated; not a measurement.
{"subject": "Segregation of P in place of Si to the (110) twin boundary of NiSi (MnP type)", "series": ["Guests in place of Si at the (110) twin boundary of NiSi (MnP type), in which the guest changes", "P in place of Si at the grain boundaries of NiSi (MnP type), in which the boundary changes"], "method": "Plane-wave PAW r²SCAN, at a cutoff of 480 eV, with no spin–orbit coupling, zero-point energy or entropy. The periodic cell has 144 sites and one guest for every 0.68 nm² of the boundary, 8.3 Å from its images. Its size is fixed, and its second boundary, whose atoms are held, is 12.5 Å away. The learned potential PET-MAD proposed forms at the boundary from 42 starts. r²SCAN relaxed 5 of those forms, mostly the likeliest to be lowest. The perfect crystal, in a cell of 96 sites, was searched likewise. Throughout, the perfect crystal included, the guest replaces one Si atom. It may prefer another sort of site, which isn't compared here. A guest beside a vacancy wasn't tried, and a large one may lie lower there. Relaxations ran to 0.015 eV/Å, looser than the program's default, on 6 k-points with a Gaussian smearing of 0.25 eV. Each energy is a single point on 36 k-points, at a smearing of 0.15 eV, with a search for lower electronic states, extrapolated to no smearing. In those the program solves a few k-points and interpolates to the rest, which isn't its default, and the search's trials take a coarser mesh. The other cells' meshes are about as dense. The other methods are such single points on r²SCAN's lowest structures, scaled to their own volume of NiSi: PBEsol (360 eV, lengths × 0.9978) and RPBE (360 eV, lengths × 1.0162). Neighbours are an element's atoms up to 1.25 times as far as its nearest. A segregation energy is a form's energy less that of the guest's lowest form in the perfect crystal, so a negative one means that the boundary binds it. Whether the guest would dissolve or precipitate isn't tested.", "known_errors": "In our tests on 6 cases in conducting compounds, twice the area moved the lowest segregation energy by 0.03 eV on average (3% of the mean size, and at most 0.05 eV), and the change in the work of separation by 0.02 eV on average (2% of the mean size, and at most 0.03 eV). Harder searches on other potentials found a form over 0.05 eV lower, in the bulk or at the boundary, in 1 of 20 random cases, and on the faces in 1 of 20. The wider cells were of NiAl, RuAl and TiN, the searches were in those, ZrN and TaN, and neither had a silicide or an antisite.", "lab_check": "Too few measurements could be compared to pass or fail our segregation energies in conducting compounds. Against the only one, a loosely measured free energy in NiAl, r²SCAN bound the guest too strongly, by 438% of the measured size.", "clean_boundary": {"method": "r²SCAN", "crystal": "MnP type", "disorientation_deg": 66.63, "energy_J_m2": 0.647, "excess_volume_A": -0.05, "work_of_separation_J_m2": 3.24, "roomiest_hole_radius_A": 1.94, "roomiest_hole_radius_in_the_bulk_A": 1.93, "repeat_in_coincidence_cells": 1, "found_by": "A search of 999 trials on interatomic potentials, ranked by the learned PET-MAD, varied the grains' slide, the boundary's number of atoms and its repeat, at the crystal's composition. r²SCAN relaxed the lowest candidates, and this is the lowest of those that ended soundly, or the simplest that ties with it."}, "in_the_perfect_crystal": [{"form": "in place of Si", "r²SCAN": {"site_without_the_guest": {"neighbours": "6 Ni at a mean 2.34 Å and 4 Si at a mean 2.91 Å", "Voronoi_volume_A3": 12.3}, "guest_to_neighbours_A": {"Ni": [2.2, 2.27, 2.27, 2.31, 2.36, 2.37], "Si": [2.67, 2.67, 3.19, 3.23, 3.31, 3.31]}, "guest_Voronoi_volume_A3": 12.0, "largest_move_of_the_host_A": 0.07, "guest_Bader_charge_e": -0.34}}], "at_the_boundary": [{"form": "in place of Si, 2.2 Å from the plane (the roomiest site)", "such_places_per_nm2": 5.88, "r²SCAN": {"site_without_the_guest": {"neighbours": "6 Ni at a mean 2.36 Å and 4 Si at a mean 2.88 Å", "Voronoi_volume_A3": 12.5}, "guest_to_neighbours_A": {"Ni": [2.23, 2.3, 2.3, 2.33, 2.37, 2.44], "Si": [2.58, 2.69, 3.19, 3.21]}, "guest_Voronoi_volume_A3": 12.3, "largest_move_of_the_host_A": 0.07, "guest_Bader_charge_e": -0.42, "segregation_energy_eV": -0.1}}, {"form": "in place of Si, 1.0 Å from the plane", "such_places_per_nm2": 5.88, "r²SCAN": {"site_without_the_guest": {"neighbours": "5 Ni at a mean 2.30 Å and 3 Si at a mean 2.55 Å", "Voronoi_volume_A3": 12.1}, "guest_to_neighbours_A": {"Ni": [2.26, 2.26, 2.26, 2.27, 2.28], "Si": [2.51, 2.53, 2.67]}, "guest_Voronoi_volume_A3": 11.9, "largest_move_of_the_host_A": 0.05, "guest_Bader_charge_e": -0.46, "segregation_energy_eV": -0.09}}, {"form": "in place of Si, 1.9 Å from the plane", "such_places_per_nm2": 5.88, "r²SCAN": {"site_without_the_guest": {"neighbours": "6 Ni at a mean 2.33 Å and 3 Si at a mean 2.80 Å", "Voronoi_volume_A3": 12.0}, "guest_to_neighbours_A": {"Ni": [2.22, 2.26, 2.28, 2.28, 2.34, 2.38], "Si": [2.61, 2.7, 3.2, 3.26]}, "guest_Voronoi_volume_A3": 11.8, "largest_move_of_the_host_A": 0.07, "guest_Bader_charge_e": -0.39, "segregation_energy_eV": -0.04}}, {"form": "in place of Si, 3.3 Å from the plane", "such_places_per_nm2": 5.88, "r²SCAN": {"site_without_the_guest": {"neighbours": "6 Ni at a mean 2.34 Å and 4 Si at a mean 2.88 Å", "Voronoi_volume_A3": 12.2}, "guest_to_neighbours_A": {"Ni": [2.22, 2.28, 2.28, 2.31, 2.32, 2.36], "Si": [2.53, 2.7]}, "guest_Voronoi_volume_A3": 11.8, "largest_move_of_the_host_A": 0.08, "guest_Bader_charge_e": -0.36, "segregation_energy_eV": 0.04}}, {"form": "in place of Si, 0.4 Å from the plane (the tightest site)", "such_places_per_nm2": 5.88, "r²SCAN": {"site_without_the_guest": {"neighbours": "7 Ni at a mean 2.44 Å and 3 Si at a mean 2.59 Å", "Voronoi_volume_A3": 11.8}, "guest_to_neighbours_A": {"Ni": [2.21, 2.3, 2.32, 2.32, 2.33, 2.68], "Si": [2.49, 2.67, 2.82]}, "guest_Voronoi_volume_A3": 11.8, "largest_move_of_the_host_A": 0.16, "guest_Bader_charge_e": -0.41, "segregation_energy_eV": 0.33}}], "lowest_form": {"segregation_energy_eV": {"r²SCAN": -0.1, "PBEsol": -0.07, "RPBE": -0.08}, "agreement": "The methods agree on the sign. In r²SCAN, PBEsol and RPBE the boundary binds the guest. They span 0.03 eV, or 30% of the largest."}, "cohesion": {"method": "The cell is parted at a cut whose work is within 3% of the least that was found for the clean boundary, by 13 Å of vacuum, with a dipole correction, and relaxed. The change in the work of separation is the guest's energy on the faces less that in its lowest form at the boundary (Rice and Wang's measure), so a positive one strengthens it and a negative one embrittles it. This is ideal brittle parting, with no plasticity, and it matters only as far as the guest gathers there. r²SCAN relaxed 6 of the potential's forms on the faces.", "lab_check": "Too few measurements could be compared to pass or fail our changes to cohesion in conducting compounds. r²SCAN had the right sign for 0 of 2 guests that mechanical tests find to strengthen NiAl's boundaries, or for 2 of 2 with the guest left where the cut finds it. No other compound was checked.", "doubts": ["Some of these results are doubtful; see the notes after them."], "with_the_guest_in_its_lowest_form_on_or_just_under_either_face": {"form": "in place of Si, 0.4 Å beyond the outermost plane of a face that ends in Ni and Si", "r²SCAN": {"site_without_the_guest": {"neighbours": "3 Ni at a mean 2.29 Å and 3 Si at a mean 2.67 Å"}, "guest_off_that_site_A": 0.45, "guest_to_neighbours_A": {"Ni": [2.12, 2.15], "Si": [2.39, 2.94]}, "largest_move_of_the_host_A": 0.2, "guest_Bader_charge_e": -0.42, "change_in_work_function_eV": 0.16, "segregation_energy_eV": -0.82}, "change_in_work_of_separation_eV_per_guest": {"r²SCAN": -0.73, "PBEsol": -0.69, "RPBE": -0.73}, "at_this_coverage": {"r²SCAN": {"J_m2": -0.17, "percent_of_the_clean_work": -5.3}}, "agreement": "The methods agree on the sign. In r²SCAN, PBEsol and RPBE it lowers the work of separation of the boundary. They span 0.04 eV, or 5% of the largest.", "on_another_form": "In PBEsol the change is that of another of r²SCAN's forms there, which lies lower in that method."}, "with_the_guest_left_where_that_cut_finds_it": {"form": "in place of Si, 1.1 Å beneath the outermost plane of a face that ends in Ni and Si, though open to the vacuum", "r²SCAN": {"site_without_the_guest": {"neighbours": "5 Ni at a mean 2.28 Å and 2 Si at a mean 2.59 Å"}, "guest_to_neighbours_A": {"Ni": [2.11, 2.12, 2.27, 2.33, 2.38], "Si": [2.56, 2.74]}, "largest_move_of_the_host_A": 0.09, "guest_Bader_charge_e": -0.37, "change_in_work_function_eV": -0.04, "segregation_energy_eV": -0.8}, "change_in_work_of_separation_eV_per_guest": {"r²SCAN": -0.7, "PBEsol": -0.69, "RPBE": -0.65}, "at_this_coverage": {"r²SCAN": {"J_m2": -0.16, "percent_of_the_clean_work": -5.1}}, "agreement": "The methods agree on the sign. In r²SCAN, PBEsol and RPBE it lowers the work of this parting, which isn't the easiest. They span 0.05 eV, or 7% of the largest."}, "notes_on_the_results": {"doubts": ["So its faces are metastable, and the value of a guest that disturbs them is unsure by up to about 0.3 eV."]}}, "structure": {"about": "The lowest form at the boundary, relaxed in r²SCAN, in Å, from the guest outwards. The boundary is normal to z.", "cell": [[5.569, 6.108, 0.0], [-5.569, 6.108, 0.0], [0.0, 0.0, 25.082]], "atoms": "P 0.00 0.00 0.00; Ni 1.46 1.45 0.86; Ni -1.27 0.11 -1.91; Ni -1.28 -1.71 0.86; Ni 2.16 -0.68 -0.52; Ni -0.65 0.59 2.20; Ni -0.63 2.27 -0.64; Si 0.89 -2.40 0.29; Si 0.91 -0.60 -2.46; Si -1.92 -2.11 -1.44; Si -1.99 2.19 1.26; Si -2.79 -0.23 1.81; Si 2.76 1.55 -1.06; Si 2.80 -0.21 1.83; Si -2.84 1.54 -1.04; Si -0.04 1.83 -2.87; Si 0.81 -0.87 3.21; Ni -3.41 -0.69 -0.52; Ni 1.49 -2.84 -1.94; Si 0.87 3.72 0.29; Si 0.00 2.82 2.64; Ni -0.62 -3.81 -0.65; Ni 2.13 -2.43 2.21; Ni -0.62 -2.01 -3.36; Ni 1.50 1.31 3.52; Ni 1.47 3.25 -1.95; Ni 2.17 1.11 -3.31; Ni -1.33 -1.59 3.55; Si 0.01 -3.28 2.65; Ni -4.14 1.46 0.89; Si -1.96 -3.90 1.24; Si -1.89 0.66 4.14; Si -1.86 -0.28 -4.22; Ni -1.29 4.36 0.92; Si -1.88 4.01 -1.41; Ni 4.27 0.13 -1.98; Ni 2.14 3.66 2.20; Ni -3.39 1.11 -3.30; Ni 1.50 -1.00 -4.75; Si -0.03 -4.27 -2.87; Si -4.69 -0.59 -2.43; Ni -0.62 4.10 -3.36; Ni -1.29 1.99 -4.79; Ni 4.93 0.62 2.23; Si 0.91 1.26 -5.23; Si 2.75 -2.72 -3.86; Si -2.82 -2.73 -3.86; Si 5.51 0.00 -0.02; Ni -4.05 1.30 3.53; Ni -0.60 2.38 4.96; Si 3.67 0.67 4.16; Ni 2.16 -0.76 5.09; Si 3.70 -0.29 -4.25; Si -0.05 -1.51 5.50; Si -4.76 -0.87 3.20; Ni -1.34 4.52 3.56; Si 0.90 0.97 5.86; Si 2.73 3.06 4.45; Si 2.73 -3.05 4.46; Ni -3.40 -0.76 5.08; Si -0.01 -2.42 -5.67; Ni -0.61 -0.16 -6.15; Ni -0.60 -3.73 4.96; Ni -4.07 -1.00 -4.73; Ni -1.29 -4.12 -4.78; Ni -1.29 0.22 6.38; Si -0.01 3.69 -5.67; Ni 2.18 2.97 -6.12; Si -0.04 4.61 5.50; Si 0.91 -4.85 -5.22; Ni 1.49 -2.91 6.42; Ni 2.18 -3.14 -6.12; Si 2.77 -0.92 -6.69; Si -2.80 -0.92 -6.68; Ni 1.49 3.20 6.42; Si -1.85 1.56 -7.05; Si -1.89 2.47 6.88; Si -4.66 0.97 5.86; Ni 1.51 0.82 -7.45; Ni 4.27 0.22 6.39; Ni 4.97 -0.16 -6.15; Si 2.76 -1.20 7.32; Si -2.81 -1.20 7.31; Si -1.89 -3.63 6.87; Ni -0.61 -1.93 7.76; Ni -1.30 -2.32 -7.58; Si 3.72 1.56 -7.05; Ni 2.17 1.05 7.81; Si -0.03 0.34 8.30; Si 0.00 -0.61 -8.39; Ni -4.06 0.82 -7.45; Ni -3.40 1.05 7.80; Ni -1.29 3.79 -7.59; Si 0.94 -3.00 -8.08; Si 0.94 3.11 -8.08; Ni -0.61 4.17 7.76; Ni -0.56 1.65 -8.98; Si 0.91 2.78 8.69; Si 0.91 -3.33 8.69; Ni 2.16 -1.25 -9.01; Ni 1.49 -1.06 9.23; Ni -1.29 2.06 9.18; Ni -3.41 -1.25 -9.01; Si -2.71 0.93 -9.35; Si 2.86 0.93 -9.35; Si -1.88 -1.79 9.67; Si 0.00 5.50 -8.39; Ni -0.56 -4.46 -8.98; Si -0.03 -5.77 8.30; Ni -1.29 -4.05 9.18; Ni -4.08 -1.06 9.23; Ni -1.26 -0.55 -10.31; Si -1.91 -2.77 -9.91; Si 2.78 0.64 10.11; Si 3.69 -1.79 9.67; Si -2.79 0.64 10.11; Ni -0.61 -0.08 10.56; Si -1.91 3.34 -9.91; Ni 1.52 2.51 -10.33; Si 0.87 0.29 -10.73; Ni 1.52 -3.60 -10.33; Ni 4.31 -0.55 -10.31; Ni 2.18 2.90 10.60; Ni 2.18 -3.21 10.60; Si -0.02 2.14 11.13; Si 0.07 -2.12 -11.29; Si 0.93 -1.49 11.49; Ni 4.96 -0.08 10.56; Si -4.70 0.29 -10.73; Ni -0.62 1.81 -11.62; Si -0.02 -3.97 11.13; Ni 2.22 -1.41 -11.65; Si 0.07 3.98 -11.29; Ni 1.49 0.74 12.03; Ni -1.28 -2.23 11.90; Ni -3.35 -1.41 -11.65; Ni -0.62 -4.30 -11.62; Si 0.93 4.62 11.49; Ni -1.28 3.87 11.90; Si -1.85 0.06 12.52; Ni -4.08 0.73 12.03; Si -2.78 2.44 -12.25; Si 2.78 2.44 -12.25; Si 3.72 0.06 12.52"}, "run_times": ["relaxations with the learned potential PET-MAD, which propose the guest's sites, 3 runs (96 to 144 atoms): 70 to 200 s each on 16 vCPUs (AMD EPYC).", "r²SCAN relaxation, 17 runs (96 to 144 atoms): 98 to 926 s each on 8 vCPUs (AMD EPYC).", "r²SCAN single point, with a search for lower electronic states, in the DFT code, 2 runs (96 atoms): 336 to 446 s each on 8 vCPUs (AMD EPYC).", "PBEsol stresses of the perfect crystal, for its lattice, in the DFT code (8 atoms): 54 s on 16 vCPUs (AMD EPYC).", "PBEsol single point, with a search for lower electronic states, in the DFT code, 2 runs (96 atoms): 165 to 183 s each on 8 vCPUs (AMD EPYC).", "RPBE stresses of the perfect crystal, for its lattice, in the DFT code (8 atoms): 49 s on 16 vCPUs (AMD EPYC).", "RPBE single point, with a search for lower electronic states, in the DFT code, 2 runs (96 atoms): 156 to 180 s each on 8 vCPUs (AMD EPYC).", "r²SCAN single point, with a search for lower electronic states, in the DFT code, 6 runs (144 atoms): 40 to 61 s each on one H200.", "r²SCAN single point, with a search for lower electronic states, in the DFT code, 2 runs (144 atoms): 45 to 55 s each on one H100.", "PBEsol single point, with a search for lower electronic states, in the DFT code, 4 runs (144 atoms): 19 to 34 s each on one H200.", "PBEsol single point, with a search for lower electronic states, in the DFT code (144 atoms): 23 s on one H100.", "RPBE single point, with a search for lower electronic states, in the DFT code, 4 runs (144 atoms): 23 to 28 s each on one H200.", "RPBE single point, with a search for lower electronic states, in the DFT code (144 atoms): 23 s on one H100.", "r²SCAN single point, with a search for lower electronic states, in the DFT code (144 atoms): 649 s on 16 vCPUs (AMD EPYC)."]}